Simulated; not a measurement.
{"formula": "SrCd2Sb2", "space_group": "P-3m1", "property": "the gap in a hybrid whose share of exact exchange follows the crystal's screening", "method": {"name": "a dielectric-dependent hybrid, starting from the crystal as relaxed in r²SCAN+rVV10", "program": "dft", "run_in": "DD-r²SCANH", "by_quantity": ["band gap: DD-r²SCANH; without spin–orbit coupling, which may invert its bands"], "in_general": "DD-r²SCANH is r²SCAN with a share 1/ε∞ of exact exchange at every range. Elements beyond Ni bring spin–orbit coupling, except beside some lanthanides. Zero-point motion, narrowing wide gaps by up to 1 eV, is omitted. Allowing for both, over 39 solids (Riemelmoser et al., 2026, Nat. Commun. 17, 8323) its mean error was 0.1 eV for gaps under 4.5 eV and 0.4 above. HSE06 rivals it only below 2 eV. The DFT code gives the permittivity and the levels, and our own scripts find the band edges among them.", "caveats": ["This hybrid has no fitted number, but its authors chose r²SCAN as its base by agreement with measured band gaps, and this crystal may have been among those compared."]}, "caution": "Some of these results are doubtful; see the notes after them.", "structure": {"cell": {"a": 4.723, "c": 7.816}, "sites": [["Sr", "1a", 0, 0, 0], ["Cd", "2d", "1/3", "2/3", 0.3691], ["Sb", "2d", "1/3", "2/3", 0.7496]], "relaxed_in": "r²SCAN+rVV10", "starting_structure": "a measured one from the Crystallography Open Database"}, "values": {"band_gap_by_DD-r²SCANH_in_eV": null, "excess_of_the_least_direct_gap_over_the_band_gap_by_DD-r²SCANH_in_eV": null, "electronic_permittivity_by_r²SCAN": 12.97}, "notes_on_the_results": {"notes": ["The DFT code calculated the crystal as relaxed in r²SCAN+rVV10, with no atom moved, in the dielectric-dependent hybrid DD-r²SCANH, which here is r²SCAN with 7.7% exact exchange at every range.", "That share is the inverse of the electronic permittivity, which by perturbation theory in r²SCAN is 13.0, the mean of the principal values 11.4, 13.8 and 13.8.", "Band gap in DD-r²SCANH, without spin–orbit coupling: 0.70 eV, indirect, from Γ to a point near k = (0, 0, 0.18). At their nearest, the two edges' k-points lie 0.15 Å⁻¹ apart. The least direct gap is 0.73 eV, at Γ. Here k is in the reciprocal axes of the conventional cell.", "The gap with the coupling isn't given. The coupling leaves r²SCAN with a gap of only 0.17 eV, so this calculation can't rule out that it inverts the bands, which this hybrid would misjudge."]}, "run_times": {"this_calculation": ["r²SCAN DFPT permittivity and Born charges with their ground state (5 atoms, 288 k-points, 1,125-point k-mesh for the density and further k-points of its own for the field's response): 60 s on 16 vCPUs (AMD EPYC).", "r²SCAN-based global hybrid single point (5 atoms, 144 k-points): 36 s on 16 vCPUs (AMD EPYC).", "r²SCAN-based global hybrid single point with band energies (5 atoms, 144 k-points, bands at 3 k-points): 59 s on 16 vCPUs (Intel Xeon).", "r²SCAN+SOC single point with band energies (5 atoms, 108 k-points, with a search for the band edges over many further k-points): 9 s on 16 vCPUs (AMD EPYC).", "Together these used 44 vCPU-minutes."]}}